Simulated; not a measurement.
{"reaction": "Sn(OiPr)4 + HF → SnF(OiPr)3 + iPrOH", "what": "Exchange of OiPr in tetraisopropoxotin with HF, in the gas", "ligands": {"OiPr": "isopropoxo"}, "about": "Each species is calculated as one uncharged molecule in vacuum, in its lowest form found, whatever its form in a real solid, liquid or vapour. Molecules are chosen to fill series, and some have never been made.", "series": ["Exchange of OiPr in M(OiPr)4 with HF, in the gas", "Exchange of X in SnX4 with HF, in the gas", "Exchange of OiPr in Sn(OiPr)4 with a co-reactant, in the gas"], "method": {"program": "The DFT code, in Gaussian basis sets, with all electrons and scalar relativity (X2C).", "structures": "Shapes, conformers and spins were searched with the learned potential OrbMol-v2. The lowest few of each spin were then relaxed in PBE0-D3(BJ), which also gave the harmonic vibrations. That used x2c-TZVPPall on C and H, and the energies' basis on other atoms.", "energies": "Single points on those structures, each with a search for lower electronic states, in x2c-TZVPPall (quadruple zeta from K on) with added diffuse functions, and with no counterpoise correction. Open shells are unrestricted, and so is a singlet where that lowers it. Each species has the spin that is lowest in ωB97M-V, which is the main method. ωB97M(2) is a double hybrid.", "thermal_terms": "An ideal gas at 1 bar, of rigid rotors with PBE0-D3(BJ)'s unscaled harmonic vibrations. The entropy of modes under about 100 cm⁻¹ is damped by Grimme's formula. Only one conformer counts, so entropies and free energies of floppy molecules are rough. All the methods share these terms, and the spin–orbit shift.", "charges_and_bond_orders": "Intrinsic charges and spin populations come from the DFT code's own form of intrinsic atomic orbitals, and bond orders are Wiberg–Mayer indices in similar orbitals.", "spin_orbit_coupling": "Its shift is that of self-consistent two-component PBE0, in a triple-zeta basis with spin–orbit core potentials on heavy atoms. A light degenerate radical has its first-order lowering instead, and a free F, Cl or Br atom has its hydride's shift plus that lowering (an atom's from the DFT code's built-in PBE atom)."}, "check_against_measurements": "This reaction counts as unchecked, as the check had too few cases like it. On 30 measured exchange enthalpies (nearly all the mean, per ligand, of replacing all of a centre's halides, methyls or hydrides with HF or water), ωB97M-V is off by a mean of 5 kJ/mol (11%), and passes the marks that were set beforehand.", "check_of_the_search": "Of 139 random reactions that were searched again, with 2.5 times the effort and other random starts, 0 of 263 species and 2 of 32 saddles came out over 4 kJ/mol lower. The largest fall in a barrier was 41 kJ/mol (13%). The reaction enthalpies moved by a mean of 0.1 kJ/mol (0.04%). That leaves out 1 whose repeat hadn't ended.", "products_less_reactants": {"enthalpy_at_298_K_kJ_per_mol": {"ωB97M-V": -24.1, "PBE0-D3(BJ)": -24.7, "r²SCAN-D4": -30.6, "ωB97M(2)": -24.4}, "agreement": "The 4 values agree on its sign. They span 7 kJ/mol, or 27% of ωB97M-V's.", "its_parts_kJ_per_mol": {"ωB97M-V electronic energy": -27.1, "spin–orbit shift": 0.1, "PBE0-D3(BJ) zero-point energy": 6.3, "heating to 298 K": -3.3}, "PBE0-D3(BJ)_entropy_at_298_K_J_per_mol_K": 70, "ωB97M-V_Gibbs_energy_at_1_bar_kJ_per_mol": {"298 K": -45, "500 K": -60, "700 K": -76}, "D3(BJ)_dispersion's_part_of_PBE0's_value_kJ_per_mol": 21.3}, "barrier": {"path": "One step, in the reactant's spin, in which one molecule of the co-reactant binds to the centre, and passes a hydrogen to the leaving ligand's donor atom. No other mechanism was searched, and one may be faster. Any complex of the two reactants isn't calculated here. Where a Lewis acid meets a base such as NH3 or H2O, the barrier from their complex can be higher by 100 kJ/mol or more.", "search": "It's the lowest found in 48 tries with the learned potential OrbMol-v2, refined in PBE0-D3(BJ). Only the potential's own saddle, which lies close by, was followed downhill to both sides.", "check_against_measurements": "This kind of step is unchecked, as the check had no such case. A check on 9 measured activation energies (of β-hydride elimination from alkyls of B, Al and Ga, and of the decay of SiH4, Si2H6 and GeH4) missed its marks, as only 5 gave a saddle in PBE0. With ωB97M-V added for such saddles, 9 of the same cases give one, and ωB97M-V is off by a mean of 10 kJ/mol (6.3%), and most on Si2H6, whose saddle lies under its products. Its changes between like molecules are 83% off, and too few are clear for a verdict.", "notes": ["The saddle lies below the separate reactants, which first bind to each other.", "In enthalpy the saddle lies below the separate products, so parting those takes more than this barrier."], "from_the_separate_reactants_to_the_saddle_without_tunnelling": {"enthalpy_at_298_K_kJ_per_mol": {"ωB97M-V": -30.6, "PBE0-D3(BJ)": -31.3, "r²SCAN-D4": -44.3, "ωB97M(2)": -28.7}, "agreement": "The 4 values agree on its sign. They span 16 kJ/mol, or 51% of ωB97M-V's.", "its_parts_kJ_per_mol": {"ωB97M-V electronic energy": -27.7, "spin–orbit shift": 0.1, "PBE0-D3(BJ) zero-point energy": 1.9, "heating to 298 K": -4.9}, "PBE0-D3(BJ)_entropy_at_298_K_J_per_mol_K": -135, "ωB97M-V_Gibbs_energy_at_1_bar_kJ_per_mol": {"298 K": 10, "500 K": 38, "700 K": 66}, "D3(BJ)_dispersion's_part_of_PBE0's_value_kJ_per_mol": -1.3}, "saddle_in_PBE0-D3(BJ)": {"imaginary_wavenumber_cm⁻¹": 345, "breaking": [{"bond": "F–H", "length_Å": 1.11, "order": 0.41}, {"bond": "Sn–O", "length_Å": 2.05, "order": 0.52}], "forming": [{"bond": "O–H", "length_Å": 1.236, "order": 0.39}, {"bond": "Sn–F", "length_Å": 2.312, "order": 0.2}], "moving_hydrogen's_intrinsic_charge_e": 0.42, "centre's_intrinsic_charge_e": 1.82, "atoms_Å": "Sn 0.000 0.000 0.000; C 0.991 -1.564 3.083; C 1.764 -0.487 2.348; C 3.250 -0.551 2.633; O 1.602 -0.621 0.943; H 1.127 -1.469 4.163; H -0.076 -1.484 2.871; H 1.339 -2.553 2.777; H 1.386 0.491 2.676; H 3.651 -1.516 2.313; H 3.777 0.235 2.091; H 3.447 -0.431 3.700; C 1.400 -2.027 -2.264; C 0.293 -2.728 -1.504; C 0.823 -3.715 -0.490; O -0.559 -1.788 -0.834; H 1.977 -2.751 -2.842; H 0.999 -1.279 -2.949; H 2.087 -1.537 -1.567; H -0.361 -3.246 -2.213; H 1.464 -3.201 0.228; H 1.407 -4.492 -0.987; H 0.002 -4.189 0.049; C -1.970 2.708 0.668; C -2.305 1.372 1.298; C -2.913 1.526 2.676; O -1.137 0.572 1.462; H -2.868 3.321 0.565; H -1.541 2.578 -0.329; H -1.251 3.249 1.288; H -3.012 0.844 0.650; H -2.222 2.052 3.338; H -3.843 2.095 2.622; H -3.128 0.549 3.110; C 2.025 2.769 -0.025; C 2.000 1.779 -1.173; C 2.369 2.425 -2.491; O 0.698 1.227 -1.340; H 1.771 2.282 0.921; H 1.306 3.572 -0.203; H 3.018 3.209 0.089; H 2.717 0.977 -0.956; H 1.663 3.223 -2.729; H 3.374 2.849 -2.445; H 2.338 1.690 -3.297; F -1.851 -0.050 -1.385; H -1.404 -1.066 -1.375"}}, "rates": {"method": "Transition-state theory for this one path, with no tunnelling or recrossing, for a free precursor molecule in 100 Pa of the co-reactant. It's capped where the step or its reverse would outrun the collisions of hard spheres 5 Å across. Where the two bind by over about 90 kJ/mol, most of the precursor can be held as their complex, and reacts more slowly than this. It's the forward rate alone, in the high-pressure limit, so a small molecule at a reactor's pressure can be far slower, and a surface far faster. The rates aren't checked against measurements, and an error of 10 kJ/mol changes one 8-fold at 300 °C. The methods share their entropies, whose error can be tenfold too, and isn't in the spread.", "200 °C": {"log10_of_the_rate_per_s": {"ωB97M-V": 6.2, "PBE0-D3(BJ)": 6.3, "r²SCAN-D4": 6.9, "ωB97M(2)": 6.0}, "spread_across_methods_in_powers_of_ten": 0.9, "at the cap that the reactants' meeting sets": ["r²SCAN-D4"], "in_ωB97M-V": {"set_by": "the saddle", "ΔH_kJ_per_mol": -32, "log10_of_the_prefactor_of_exp(−ΔH/RT)_per_s": 2.7}}, "300 °C": {"log10_of_the_rate_per_s": {"ωB97M-V": 5.7, "PBE0-D3(BJ)": 5.7, "r²SCAN-D4": 6.9, "ωB97M(2)": 5.5}, "spread_across_methods_in_powers_of_ten": 1.4, "at the cap that the reactants' meeting sets": ["r²SCAN-D4"], "in_ωB97M-V": {"set_by": "the saddle", "ΔH_kJ_per_mol": -32, "log10_of_the_prefactor_of_exp(−ΔH/RT)_per_s": 2.7}}, "400 °C": {"log10_of_the_rate_per_s": {"ωB97M-V": 5.3, "PBE0-D3(BJ)": 5.3, "r²SCAN-D4": 6.4, "ωB97M(2)": 5.1}, "spread_across_methods_in_powers_of_ten": 1.2, "in_ωB97M-V": {"set_by": "the saddle", "ΔH_kJ_per_mol": -32, "log10_of_the_prefactor_of_exp(−ΔH/RT)_per_s": 2.8}}}, "species": [{"species": "Sn(OiPr)4", "name": "tetraisopropoxotin", "formula": "C12H28O4Sn", "spin": "singlet", "starts_relaxed": {"by the learned potential": 88, "by DFT, until clearly higher": 2}, "in_PBE0-D3(BJ)": {"bonds_to_the_centre": [{"ligand": "OiPr", "count": 4, "distances_Å": {"Sn–O": 1.952}, "bond_order": 0.73, "relaxed_force_constant_N_per_m": 317, "ligand's_intrinsic_charge_e": -0.44}], "angles_degrees": {"O–Sn–O": [107, 108, 114]}, "centre's_charge_e": {"intrinsic": 1.76, "Bader": 2.45}, "dipole_moment_D": 0.01, "highest_filled_level_eV": -7.6, "orbital_gap_eV": 6.78, "zero_point_energy_kJ_per_mol": 1030.3, "entropy_at_298_K_J_per_mol_K": 669, "strongest_harmonic_infrared_bands_[cm⁻¹,km/mol]": [[576, 154], [998, 400], [1163, 468], [1195, 173], [3125, 198]], "atoms_Å": "Sn 0.000 0.000 0.000; C 1.645 0.549 3.178; C 1.810 -0.656 2.273; C 0.844 -1.770 2.626; O 1.706 -0.277 0.907; H 1.819 0.277 4.222; H 2.358 1.328 2.904; H 0.634 0.953 3.090; H 2.833 -1.039 2.376; H -0.190 -1.415 2.571; H 0.958 -2.614 1.943; H 1.014 -2.124 3.645; C -1.121 -1.737 -2.969; C -0.489 -2.365 -1.743; C 1.016 -2.486 -1.875; O -0.862 -1.656 -0.568; H -0.914 -2.333 -3.861; H -2.203 -1.670 -2.846; H -0.725 -0.730 -3.126; H -0.907 -3.369 -1.603; H 1.468 -1.504 -2.053; H 1.281 -3.124 -2.720; H 1.453 -2.910 -0.970; C -3.219 -0.406 1.608; C -2.613 0.894 1.116; C -3.030 1.216 -0.305; O -1.200 0.877 1.265; H -4.310 -0.359 1.585; H -2.906 -0.606 2.634; H -2.896 -1.237 0.976; H -2.948 1.709 1.769; H -2.746 0.405 -0.983; H -4.114 1.334 -0.374; H -2.559 2.138 -0.649; C 2.696 1.602 -1.801; C 1.284 2.129 -1.638; C 1.150 3.038 -0.433; O 0.351 1.058 -1.602; H 2.761 0.958 -2.679; H 2.989 1.024 -0.921; H 3.405 2.424 -1.925; H 1.014 2.700 -2.535; H 1.449 2.513 0.481; H 1.796 3.913 -0.531; H 0.121 3.380 -0.315"}}, {"species": "HF", "name": "hydrogen fluoride", "formula": "HF", "smiles": "F", "spin": "singlet"}, {"species": "SnF(OiPr)3", "name": "fluorotriisopropoxotin", "formula": "C9H21FO3Sn", "spin": "singlet", "starts_relaxed": {"by the learned potential": 52, "by DFT, until clearly higher": 2}, "in_PBE0-D3(BJ)": {"bonds_to_the_centre": [{"ligand": "F", "count": 1, "distances_Å": {"Sn–F": 1.917}, "bond_order": 0.58, "relaxed_force_constant_N_per_m": 360, "ligand's_intrinsic_charge_e": -0.6}, {"ligand": "OiPr", "count": 3, "distances_Å": {"Sn–O": 1.94}, "bond_order": 0.75, "relaxed_force_constant_N_per_m": 339, "ligand's_intrinsic_charge_e": -0.43}], "angles_degrees": {"F–Sn–O": [107, 108], "O–Sn–O": [110, 112]}, "centre's_charge_e": {"intrinsic": 1.87, "Bader": 2.5}, "dipole_moment_D": 1.74, "highest_filled_level_eV": -8.01, "orbital_gap_eV": 6.68, "zero_point_energy_kJ_per_mol": 777.5, "entropy_at_298_K_J_per_mol_K": 609, "strongest_harmonic_infrared_bands_[cm⁻¹,km/mol]": [[996, 333], [1149, 174], [1158, 189], [1195, 84], [3136, 117]], "atoms_Å": "Sn 0.000 0.000 0.000; F -1.913 0.019 0.108; C 0.847 0.712 -4.078; C 0.585 -0.179 -2.883; C -0.672 -1.008 -3.051; O 0.498 0.681 -1.747; H 0.987 0.113 -4.980; H 1.743 1.311 -3.916; H 0.003 1.387 -4.235; H 1.439 -0.855 -2.748; H -0.604 -1.633 -3.945; H -0.822 -1.681 -2.201; H -1.546 -0.361 -3.143; C -0.320 -2.168 2.401; C 0.808 -2.457 1.433; C 2.159 -2.052 1.988; O 0.582 -1.842 0.168; H -1.284 -2.435 1.965; H -0.191 -2.730 3.328; H -0.336 -1.105 2.668; H 0.819 -3.530 1.213; H 2.381 -2.601 2.906; H 2.946 -2.260 1.263; H 2.169 -0.983 2.220; C 2.084 2.855 0.554; C 0.804 2.529 1.296; C -0.414 3.148 0.641; O 0.660 1.118 1.444; H 2.027 2.496 -0.477; H 2.252 3.934 0.529; H 2.937 2.384 1.042; H 0.879 2.902 2.323; H -0.339 4.237 0.632; H -1.325 2.867 1.169; H -0.497 2.823 -0.404"}}, {"species": "iPrOH", "name": "isopropanol", "formula": "C3H8O", "smiles": "CC(C)O", "spin": "singlet"}], "run_times": ["search over shapes, conformers and spins, with the learned potential OrbMol-v2, 4 runs (2 to 45 atoms): 10 to 1,500 s each on 4 vCPUs (AMD EPYC).", "PBE0-D3(BJ) relaxations and vibrations, in the DFT code, 2 runs (35 to 45 atoms): 590 to 1,113 s each on 16 vCPUs (AMD EPYC).", "single points in four functionals, with PBE0's charges and bond orders, in the DFT code, 2 runs (35 to 45 atoms): 210 to 441 s each on 16 vCPUs (AMD EPYC).", "PBE0-D3(BJ) relaxations and vibrations, in the DFT code, 2 runs (2 to 12 atoms): 4 to 21 s each on 4 vCPUs (AMD EPYC).", "single points in four functionals, with PBE0's charges and bond orders, in the DFT code, 2 runs (2 to 12 atoms): 9 to 40 s each on 4 vCPUs (AMD EPYC).", "PBE0 single points without and with spin–orbit coupling, in the DFT code, 3 runs (35 to 47 atoms): 37 to 54 s each on 16 vCPUs (AMD EPYC).", "PBE0 single points without and with spin–orbit coupling, in the DFT code, 2 runs (2 to 12 atoms): 3 to 5 s each on 4 vCPUs (AMD EPYC).", "search for the saddle point, with the learned potential OrbMol-v2 (47 atoms): 3,324 s on 4 vCPUs (AMD EPYC).", "PBE0-D3(BJ) saddle search and vibrations, in the DFT code (47 atoms): 478 s on 32 vCPUs (Intel Xeon).", "single points in four functionals, with PBE0's charges and bond orders, in the DFT code (47 atoms): 364 s on 32 vCPUs (Intel Xeon)."]}